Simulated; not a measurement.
{"formula": "MoSeS", "space_group": "P-3m1", "property": "point defect", "of": {"defect": "Tm on Mo's site"}, "method": {"name": "r²SCAN+rVV10 supercell at one k-point, searched from several starting structures in PBEsol, corrected for its size, and set against HSE06's band edges, with the 4f electrons of Tm held in the core, as many as Tm³⁺ has", "program": "VASP 6.6.1, with our DFT code for the band edges and the permittivity, and pydefect 0.10.1 for the correction", "known_error": "This sort of defect wasn't checked systematically, but donors' levels deeper than 0.1 eV were 0.4 eV from measured ones on average, and anion vacancies' 0.6 eV; any level at which the 4f shell of Tm gains or loses an electron is missing, and so is any charge that needs one; formation energies were 0.5 eV off for Schottky and Frenkel pairs, nearly all in halides, and a like calculation of neutral oxygen vacancies was 0.8 eV off."}, "notes": ["Charges from +1 to −1 were calculated, in a supercell of 54 atoms whose images lie 9.7 Å apart. There, at one mean-value k-point, away from Γ, VASP relaxed eleven defect structures with PBEsol, and then, with r²SCAN+rVV10, the best at each charge that the defect held. A relaxation stops, often at its first step in the second functional, once it is predicted to gain under 4 meV more in the first or 8 meV in the second, and that gain is counted. One that runs out of steps may have up to 50 meV left. The size correction (after Kumagai and Oba) uses a static permittivity of 6.3 to 15.8 by axis."], "caution": "Some of these results are doubtful; see the notes after them.", "structure": {"cell": {"a": 3.238, "c": 12.775}, "sites": [["Mo", "2d", "1/3", "2/3", 0.2401], ["Se", "2d", "1/3", "2/3", 0.6276], ["S", "2d", "1/3", "2/3", 0.8791]], "relaxed_in": "r²SCAN+rVV10", "starting_structure": "a calculated one from the Open Quantum Materials Database"}, "values": {"host_band_gap_eV": 1.26, "stable_charges": [0, -1], "further_charges_may_be_stable": true, "transition_levels": [{"charges": "0/-1", "above_valence_band_eV": 0.25, "below_conduction_band_eV": 1.01}], "formation_energy_with_fermi_level_at_valence_band_top_eV": {"+1": 4.04, "0": 3.54, "-1": 3.79}, "formation_energy_with_fermi_level_in_mid_gap_eV": null, "growth_for_these_energies": {"favours_the_defect": "most", "chemical_potentials_from_elements_at_0_K_eV": {"Tm": -5.51, "Mo": -2.27}, "in_equilibrium_with": ["the phases into which the crystal would decompose, in its place", "elemental Se", "solid MoS₂ from the Materials Project", "solid Mo₃Se₄S₂ from our own calculations", "solid Tm₂S₃ from the Materials Project"]}, "capture_of_a_carrier": {"charge_before": 0, "captures": "electron", "zero_phonon_line_eV": 1.01, "relaxation_energy_eV": 0.03, "mean_phonon_energy_meV": null, "huang_rhys_factor": null, "classical_barrier_to_nonradiative_capture_eV": null, "emission_peak_if_radiative_eV": 0.98, "emission_width_at_300_K_eV": 0.1}}, "ground_state": {"method": "r²SCAN+rVV10", "program": "our DFT code", "energy_above_hull_meV_per_atom": 10, "magnetic_order": "none"}, "notes_on_the_results": {"notes": ["Aligned by the mean electrostatic potential, HSE06's valence-band top lies 0.25 eV below r²SCAN+rVV10's, and its conduction-band bottom 0.18 eV above r²SCAN+rVV10's, whose gap is 0.83 eV with the supercell's settings. Unless it is said below, a deep level stays put while those edges move, so its depth changes by that edge's shift.", "At a charge of −1, it has 3 S at 2.53 to 2.56 Å and 3 Se at 2.70 Å, where Mo had 3 S at 2.41 Å and 3 Se at 2.52 Å. At a charge of 0, with one unpaired electron and 65% of the atoms' spin on four Mo, it has 3 S at 2.53 Å and 3 Se at 2.70 Å, where Mo had 3 S at 2.41 Å and 3 Se at 2.52 Å.", "The competing phases have Tm only as trivalent, so a real phase with another valence could raise the defect's least cost. These energies put the crystal 10 meV per atom above its competing phases of other formulas, which is within the functional's error, so it is taken as level with them, which narrows the chemical potentials' range or fixes them.", "At a charge of 0 the defect can capture an electron from the conduction-band bottom, which frees 1.01 eV. The atoms then move, by 1.3 amu^½ Å in mass-weighted distance, and give 0.03 eV to phonons, so the emission peaks at 0.98 eV. They relax too little within the cell for the phonons' energy to be told from noise, but by a classical estimate the band is 0.10 eV wide at half its height at 300 K. As it came, that energy is 23 meV, for a Huang–Rhys factor of 1.5, which is only for information. The two states' parabolas cross 6.9 eV up, which is the classical barrier to capture without light. Any error in HSE06's gap passes into these energies. This isn't the light of a transition within Tm's own d or f shells, which wasn't calculated. With so little relaxation the barrier can't be told from noise either. In our tests in GaN, this method's emission peaks were 0.15 to 0.9 eV too low.", "The spin isn't settled, since with three unpaired electrons the charge of 0 lies only about 0.08 eV higher than with one; and with two unpaired electrons the charge of −1 lies only about 0.10 eV higher than with none. The 4f electrons of Tm are held in the core, so any band edge, level or trapping that they would bring is left out. Not every starting structure settled in the search for a distortion that traps a hole at a charge of −1, so a lower state at a charge of 0 may have been missed.", "These numbers aren't settled, and are only for information. In mid-gap the formation energy came out at 3.16 eV.", "At a charge of +1, where it isn't stable, the last carriers may be the band's own, which only so small a cell holds near the defect. No charge more negative than −1 was calculated, though it may reach one, so a level may be missing, and the formation energy too high. This Tm has three valence electrons fewer than the Mo that it replaces, so the defect could take electrons as far as a charge of −3, and may well have further acceptor levels. Each charge's spin was chosen at a k-point that splits degenerate levels, and in PBEsol unless another came close there, so a higher one may be the true one. Only the nearest neighbours are listed, so longer bonds may be left out.", "The remaining notes are on the crystal's structure and ground state.", "At its size, the gap in r²SCAN+rVV10 is typically 20 to 40% too narrow, by our tests, and can be under half the real one."]}, "run_times": {"this_property": ["Our DFT code, r²SCAN single point, 2 runs (6 atoms): 5 s (98 k-points) and 9 s (432 k-points) on 4 vCPUs.", "Our DFT code, r²SCAN single point with band energies, 3 runs (6 atoms, 225 k-points): from 5 s (bands at 21 k-points) to 13 s (bands at 179 k-points) on 4 vCPUs (AMD EPYC), summing to 26 s.", "Our DFT code, HSE06 single point with band energies (6 atoms, 225 k-points, bands at 1 k-point): 59 s on 16 vCPUs (AMD EPYC).", "Our DFT code, HSE06 single point (6 atoms, 225 k-points): 38 s on 16 vCPUs (AMD EPYC).", "Our DFT code, r²SCAN single point with band energies (6 atoms, 225 k-points, bands at 4 k-points): 6 s on 4 vCPUs (AMD EPYC).", "Our DFT code, r²SCAN DFPT Γ-point phonons, permittivity and Born charges with their ground state (6 atoms, 225 k-points, further k-points of its own for the field's response): 25 s on 16 vCPUs (AMD EPYC).", "pydefect, finite-size charge corrections, 14 runs: 2 s each on 4 vCPUs, summing to 28 s.", "Its runs, timed or not, include those on the perfect crystal, and any on an element, but not those behind its hull of competing phases."]}}